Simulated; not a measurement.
{"series": "Crystals of Mn with 3 ligands bound by 1 C, 1 ligand bound by 5 C", "what_changes": "the ligands, or the crystal's form", "about": "These values are gathered from the members' own records, and the series may have further members that aren't given here. A pair of members is compared in the methods that have both. The methods disagree on it if two put it in opposite orders, each by more than any stated margin, and it's otherwise too close to tell if one is within that margin. Signs are counted likewise. A percentage is null where the mean size is within the margin. Agreement between methods doesn't show that they're right.", "quantities": [{"quantity": "the static energy of sublimation, in kJ/mol", "methods_and_checks": ["Plane-wave PAW DFT in VASP 6.6.1, at 520 eV, without spin–orbit coupling. rev-vdW-DF2 relaxed the crystal, with its cell and in its starting symmetry unless a mode at Γ proved clearly unstable, and the free molecule. r²SCAN-D4, r²SCAN+rVV10 and, in all but the dearest crystals, PBE0-D4 are single points on those structures. The compound is taken to stay this crystal and to evaporate whole: melting, other crystal forms, the loss of a ligand and decomposition weren't calculated, so a value doesn't show that it can be sublimed. In a check against measurements, rev-vdW-DF2 met our marks for enthalpies and temperatures, but missed our mark for changes between like compounds. They're mostly halides, carbonyls, cyclopentadienyls and β-diketonates, with no amide or alkoxide. Some vibrations, single points and gases' shapes were redone after its first scores. On 69 measured crystals the enthalpy's mean error was 13% in rev-vdW-DF2, 13% in r²SCAN-D4, 19% in r²SCAN+rVV10 and 11% in PBE0-D4, with biases of +8%, +3%, +17% and +3%. Part of that is the measurements', as two of one compound differ by 13% on average, in the 39 that have several. In rev-vdW-DF2 the change between 92 like pairs was off by 14 kJ/mol (81% of its mean size), with the right sign in 40 of the 53 changes of 10 kJ/mol or more. On 29, the kelvins at which a measured pressure is reached were off by 8%, 12%, 8% and 12%, in that order of methods, and the pressures by a mean 1.0, 1.6, 1.0 and 1.7 powers of ten. For the 16 metal-organics, hypothetical packings included, log10 of the calculated pressure over the measured one averaged +1.2, +1.9, +0.1 and +2.4, and 9 M(acac)3's entropies of sublimation were 12 to 20% too high, which r²SCAN+rVV10's high enthalpies offset. Hypothetical packings were off by 24% in 25 enthalpies and 15% in 6 temperatures, in rev-vdW-DF2. The worst temperature, ZrBr4's, was off by -44%."], "members": [{"member": "Mn(C5H5)(CO)3 (C5H5 is c1cc[cH-]c1) in P2_1/c, COD 4103816", "note": "Free Mn(C5H5)(CO)3 has 1 mode under 15 cm⁻¹ in size. Unless it's only a group's turning, such a mode swings too far in the harmonic model, and each may overstate the pressure two to four times.", "rev-vdW-DF2": 83.2, "r²SCAN-D4": 79.4, "r²SCAN+rVV10": 90.1, "PBE0-D4": 75.4}, {"member": "Mn(C6H5O)(CO)3 (C6H5O is [O-]C=C1C=CC=C1) in P2_1/c, COD 2018422", "rev-vdW-DF2": 100.7, "r²SCAN-D4": 97.5, "r²SCAN+rVV10": 110.3, "PBE0-D4": 92.0}, {"member": "Mn(C7H11)(CO)3 (C7H11 is C=C(C)[CH-]C(=C)C) in P2_1/m, COD 4082505", "rev-vdW-DF2": 90.9, "r²SCAN-D4": 84.0, "r²SCAN+rVV10": 97.5, "PBE0-D4": 77.6}, {"member": "Mn(C8H7)(CO)3 (C8H7 is C1=Cc2ccc[c-]2C1) in P-1, hypothetical, packed as its analogue in COD 4060607", "note": "Free Mn(C8H7)(CO)3 has 1 mode under 15 cm⁻¹ in size. Unless it's only a group's turning, such a mode swings too far in the harmonic model, and each may overstate the pressure two to four times.", "rev-vdW-DF2": 94.9, "r²SCAN-D4": 89.2, "r²SCAN+rVV10": 101.6, "PBE0-D4": 84.2}, {"member": "Mn(C9H9S)(CO)3 in P2_1/m, COD 4100555", "rev-vdW-DF2": 110.7, "r²SCAN-D4": 103.4, "r²SCAN+rVV10": 117.4, "PBE0-D4": 98.6}, {"member": "Mn(C11H12N)(CO)3 in P-1, COD 4060346", "rev-vdW-DF2": 116.7, "r²SCAN-D4": 108.4, "r²SCAN+rVV10": 123.3, "PBE0-D4": 100.9}, {"member": "Mn(C11H18N)(CO)3 (C11H18N is CN(C)C(C)(C)C1C=C[CH-]C=C1) in P2_1/c, COD 4061831", "rev-vdW-DF2": 117.8, "r²SCAN-D4": 107.1, "r²SCAN+rVV10": 124.6, "PBE0-D4": 100.1}, {"member": "Mn(C13H9)(CO)3 (C13H9 is c1ccc2c(c1)cc1cccc[c-]12) in P2_12_12_1, COD 4076776", "rev-vdW-DF2": 109.6, "r²SCAN-D4": 103.3, "r²SCAN+rVV10": 115.3, "PBE0-D4": 101.5}, {"member": "Mn(C5H4I)(CO)3 (C5H4I is Ic1cc[cH-]c1) in P2_12_12_1, COD 2017412", "note": "Free Mn(C5H4I)(CO)3 has 1 mode under 15 cm⁻¹ in size. Unless it's only a group's turning, such a mode swings too far in the harmonic model, and each may overstate the pressure two to four times.", "rev-vdW-DF2": 93.7, "r²SCAN-D4": 87.2, "r²SCAN+rVV10": 99.8, "PBE0-D4": 89.4}], "agreement": {"margin": 2.0, "all methods": {"on_each_member's_sign": {"agree": 9, "disagree": 0}, "on_each_pair's_order": {"agree": 30, "disagree": 1, "too_close_to_tell": 5}}, "r²SCAN-D4 against rev-vdW-DF2": {"on_each_member's_sign": {"agree": 9, "disagree": 0}, "on_each_pair's_order": {"agree": 33, "disagree": 0, "too_close_to_tell": 3}, "mean_difference": -6.52, "mean_absolute_difference_as_percent_of_the_mean_size": 6.4, "mean_absolute_difference_in_changes_between_members_as_percent_of_their_mean_size": 17.9}, "r²SCAN+rVV10 against rev-vdW-DF2": {"on_each_member's_sign": {"agree": 9, "disagree": 0}, "on_each_pair's_order": {"agree": 33, "disagree": 0, "too_close_to_tell": 3}, "mean_difference": 6.86, "mean_absolute_difference_as_percent_of_the_mean_size": 6.7, "mean_absolute_difference_in_changes_between_members_as_percent_of_their_mean_size": 7.0}, "PBE0-D4 against rev-vdW-DF2": {"on_each_member's_sign": {"agree": 9, "disagree": 0}, "on_each_pair's_order": {"agree": 30, "disagree": 0, "too_close_to_tell": 6}, "mean_difference": -10.9, "mean_absolute_difference_as_percent_of_the_mean_size": 10.7, "mean_absolute_difference_in_changes_between_members_as_percent_of_their_mean_size": 34.6}}}, {"quantity": "the temperature at which the crystal's vapour pressure is 133 Pa, in K", "methods_and_checks": ["Plane-wave PAW DFT in VASP 6.6.1, at 520 eV, without spin–orbit coupling. rev-vdW-DF2 relaxed the crystal, with its cell and in its starting symmetry unless a mode at Γ proved clearly unstable, and the free molecule. r²SCAN-D4, r²SCAN+rVV10 and, in all but the dearest crystals, PBE0-D4 are single points on those structures. The compound is taken to stay this crystal and to evaporate whole: melting, other crystal forms, the loss of a ligand and decomposition weren't calculated, so a value doesn't show that it can be sublimed. Every method shares rev-vdW-DF2's harmonic vibrations. The crystal has no thermal expansion or disorder, which overstates the entropy of sublimation and the pressure. The gas is ideal, with one conformer and any mirror image. Above its melting point the real pressure is the liquid's, which is lower. In a check against measurements, rev-vdW-DF2 met our marks for enthalpies and temperatures, but missed our mark for changes between like compounds. They're mostly halides, carbonyls, cyclopentadienyls and β-diketonates, with no amide or alkoxide. Some vibrations, single points and gases' shapes were redone after its first scores. On 69 measured crystals the enthalpy's mean error was 13% in rev-vdW-DF2, 13% in r²SCAN-D4, 19% in r²SCAN+rVV10 and 11% in PBE0-D4, with biases of +8%, +3%, +17% and +3%. Part of that is the measurements', as two of one compound differ by 13% on average, in the 39 that have several. In rev-vdW-DF2 the change between 92 like pairs was off by 14 kJ/mol (81% of its mean size), with the right sign in 40 of the 53 changes of 10 kJ/mol or more. On 29, the kelvins at which a measured pressure is reached were off by 8%, 12%, 8% and 12%, in that order of methods, and the pressures by a mean 1.0, 1.6, 1.0 and 1.7 powers of ten. For the 16 metal-organics, hypothetical packings included, log10 of the calculated pressure over the measured one averaged +1.2, +1.9, +0.1 and +2.4, and 9 M(acac)3's entropies of sublimation were 12 to 20% too high, which r²SCAN+rVV10's high enthalpies offset. Hypothetical packings were off by 24% in 25 enthalpies and 15% in 6 temperatures, in rev-vdW-DF2. The worst temperature, ZrBr4's, was off by -44%."], "members": [{"member": "Mn(C5H5)(CO)3 (C5H5 is c1cc[cH-]c1) in P2_1/c, COD 4103816", "note": "Free Mn(C5H5)(CO)3 has 1 mode under 15 cm⁻¹ in size. Unless it's only a group's turning, such a mode swings too far in the harmonic model, and each may overstate the pressure two to four times.", "rev-vdW-DF2": 313.0, "r²SCAN-D4": 297.0, "r²SCAN+rVV10": 341.0, "PBE0-D4": 281.0}, {"member": "Mn(C6H5O)(CO)3 (C6H5O is [O-]C=C1C=CC=C1) in P2_1/c, COD 2018422", "rev-vdW-DF2": 347.0, "r²SCAN-D4": 336.0, "r²SCAN+rVV10": 383.0, "PBE0-D4": 315.0}, {"member": "Mn(C7H11)(CO)3 (C7H11 is C=C(C)[CH-]C(=C)C) in P2_1/m, COD 4082505", "rev-vdW-DF2": 331.0, "r²SCAN-D4": 304.0, "r²SCAN+rVV10": 357.0, "PBE0-D4": 280.0}, {"member": "Mn(C8H7)(CO)3 (C8H7 is C1=Cc2ccc[c-]2C1) in P-1, hypothetical, packed as its analogue in COD 4060607", "note": "Free Mn(C8H7)(CO)3 has 1 mode under 15 cm⁻¹ in size. Unless it's only a group's turning, such a mode swings too far in the harmonic model, and each may overstate the pressure two to four times.", "rev-vdW-DF2": 326.0, "r²SCAN-D4": 305.0, "r²SCAN+rVV10": 351.0, "PBE0-D4": 287.0}, {"member": "Mn(C9H9S)(CO)3 in P2_1/m, COD 4100555", "rev-vdW-DF2": 378.0, "r²SCAN-D4": 352.0, "r²SCAN+rVV10": 402.0, "PBE0-D4": 334.0}, {"member": "Mn(C11H12N)(CO)3 in P-1, COD 4060346", "rev-vdW-DF2": 400.0, "r²SCAN-D4": 370.0, "r²SCAN+rVV10": 424.0, "PBE0-D4": 343.0}, {"member": "Mn(C11H18N)(CO)3 (C11H18N is CN(C)C(C)(C)C1C=C[CH-]C=C1) in P2_1/c, COD 4061831", "rev-vdW-DF2": 393.0, "r²SCAN-D4": 355.0, "r²SCAN+rVV10": 417.0, "PBE0-D4": 331.0}, {"member": "Mn(C5H4I)(CO)3 (C5H4I is Ic1cc[cH-]c1) in P2_12_12_1, COD 2017412", "note": "Free Mn(C5H4I)(CO)3 has 1 mode under 15 cm⁻¹ in size. Unless it's only a group's turning, such a mode swings too far in the harmonic model, and each may overstate the pressure two to four times.", "rev-vdW-DF2": 330.0, "r²SCAN-D4": 306.0, "r²SCAN+rVV10": 353.0, "PBE0-D4": 314.0}], "agreement": {"margin": 5.0, "all methods": {"on_each_member's_sign": {"agree": 8, "disagree": 0}, "on_each_pair's_order": {"agree": 22, "disagree": 1, "too_close_to_tell": 5}}, "r²SCAN-D4 against rev-vdW-DF2": {"on_each_member's_sign": {"agree": 8, "disagree": 0}, "on_each_pair's_order": {"agree": 24, "disagree": 0, "too_close_to_tell": 4}, "mean_difference": -24.1, "mean_absolute_difference_as_percent_of_the_mean_size": 6.8, "mean_absolute_difference_in_changes_between_members_as_percent_of_their_mean_size": 25.3}, "r²SCAN+rVV10 against rev-vdW-DF2": {"on_each_member's_sign": {"agree": 8, "disagree": 0}, "on_each_pair's_order": {"agree": 25, "disagree": 0, "too_close_to_tell": 3}, "mean_difference": 26.2, "mean_absolute_difference_as_percent_of_the_mean_size": 7.5, "mean_absolute_difference_in_changes_between_members_as_percent_of_their_mean_size": 10.7}, "PBE0-D4 against rev-vdW-DF2": {"on_each_member's_sign": {"agree": 8, "disagree": 0}, "on_each_pair's_order": {"agree": 22, "disagree": 0, "too_close_to_tell": 6}, "mean_difference": -41.6, "mean_absolute_difference_as_percent_of_the_mean_size": 11.8, "mean_absolute_difference_in_changes_between_members_as_percent_of_their_mean_size": 46.1}}}]}